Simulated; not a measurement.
{"formula": "CaZnGe2O6", "space_group": "C2/c", "property": "point defect", "of": {"defect": "N on O's site", "site": ["O", "8f", 0.1413, 0.0294, 0.0153]}, "method": {"name": "DD-RSH-CAM supercell at one k-point, with the atoms held where r²SCAN left them after a search in PBEsol, and corrected for its size", "program": "VASP 6.6.1, with our DFT code for the band gap and the permittivities, and pydefect 0.10.1 for the correction", "known_error": "Four deep acceptors' levels were 0.4 to 1.2 eV deeper than measured."}, "notes": ["Only the nearest neighbours are listed, so longer bonds may be left out.", "The remaining notes are on the crystal's structure and ground state.", "The gap in r²SCAN is typically 20 to 30% too narrow, by our tests."], "caution": "Some of these results are doubtful; see the notes after them.", "structure": {"cell": {"a": 10.173, "b": 8.958, "c": 5.434, "beta": 105.26}, "sites": [["Ca", "4e", 0, 0.1956, 0.25], ["Zn", "4e", 0, 0.5916, 0.25], ["Ge", "8f", 0.2157, 0.0986, 0.7732], ["O", "8f", 0.1085, 0.4076, 0.1343], ["O", "8f", 0.1372, 0.2631, 0.6564], ["O", "8f", 0.1413, 0.0294, 0.0153]], "relaxed_in": "r²SCAN", "starting_structure": "a measured one from the Crystallography Open Database"}, "values": {"host_band_gap_eV": 6.35, "stable_charges": null, "transition_levels": [{"charges": "+3/+2", "above_valence_band_eV": 1.09, "below_conduction_band_eV": 5.26}, {"charges": "+2/0", "above_valence_band_eV": null, "below_conduction_band_eV": null}, {"charges": "0/-1", "above_valence_band_eV": 3.17, "below_conduction_band_eV": 3.18}]}, "ground_state": {"method": "r²SCAN", "program": "our DFT code", "energy_above_hull_meV_per_atom": 10, "magnetic_order": "none"}, "notes_on_the_results": {"notes": ["Charges from +3 to −1 were calculated, in a supercell of 80 atoms whose images lie 10.2 Å apart. There, at one mean-value k-point, away from Γ, VASP relaxed 18 defect structures with PBEsol, and then, with r²SCAN, the best at each charge that the defect held. A relaxation stops, often at its first step in the second functional, once it is predicted to gain under 4 meV more in the first or 8 meV in the second, and that gain is counted. One that runs out of steps may have up to 50 meV left. The size correction (after Kumagai and Oba) uses a static permittivity of 9.9 to 10.4 by axis. Of three sites it is on the one that is lowest at a charge of −1, by 0.64 and 0.94 eV in PBEsol. Its other charges were started only there, and on another site its levels may differ.", "VASP then ran DD-RSH-CAM on five of the defect's structures and on the perfect cell, with the atoms held. Those are the states that were stable in r²SCAN or might become so, and the hybrid hasn't tested any other charge. The valence-band top is the perfect cell's highest level, moved by r²SCAN's step from its k-point to the true top, and the gap of 6.3 eV is DD-RSH-CAM's by our DFT code. DD-RSH-CAM's share of exact exchange falls from 100% at short range to 29% at long range, which is the inverse of the crystal's electronic permittivity, and is half way between at 0.3 Å.", "The study in r²SCAN has these doubts. The closed shell at a charge of +1 came out unstable beside a stable open one, from whose structure it wasn't started. So a lower form or spin of it may have been missed, and its energy and levels aren't settled. The hybrid ran only on its structures, so a level beside a charge of +1 isn't settled here either.", "As the Fermi level rises through the gap, the defect's charge seems to go from +3 to +2, then 0, then −1. (+3/+2) lies 1.09 eV above the valence-band top and 5.26 eV below the conduction-band bottom. (+2/0) isn't settled, and came out 2.13 eV above the valence-band top and 4.22 eV below the conduction-band bottom. It takes more than one electron at once (negative U), and there the charge +1 lies 1.47 eV higher. (0/−1) lies 3.17 eV above the valence-band top and 3.18 eV below the conduction-band bottom.", "Counting from the valence-band top, the study from r²SCAN's energies, in HSE06's gap of 4.5 eV, has (+3/+2) at 0.36 eV; (+2/0) at 0.59 eV; (0/−1) at 1.77 eV. That puts (+3/+2) 4.15 eV, (+2/0) 3.91 eV and (0/−1) 2.73 eV below HSE06's conduction-band bottom. Not all of that study's levels are settled.", "At a charge of −1, it has 2 Ge at 1.79 Å and 2 Ca at 2.45 to 2.56 Å, where O had 2 Ge at 1.80 Å and 2 Ca at 2.62 to 2.67 Å. At a charge of 0, with one unpaired electron and 78% of the atoms' spin on one N, it has 2 Ge at 1.86 Å and 1 Ca at 2.48 Å, where O had 2 Ge at 1.80 Å and 2 Ca at 2.62 to 2.67 Å (of which 1 Ca is now 3.03 Å away), and lies 0.3 Å off the site. At a charge of +2, with one unpaired electron and 94% of the atoms' spin on one O and one N, it has 1 O at 1.31 Å, 2 Ge at 1.86 to 1.93 Å and 1 Ca at 2.80 Å, where O had 2 Ge at 1.80 Å and 2 Ca at 2.62 to 2.67 Å (of which 1 Ca is now 3.20 Å away), and lies 0.5 Å off the site, and one O atom has moved 1.1 Å towards the defect's site. At a charge of +3, it has 1 O at 1.24 Å, 2 Ge at 1.90 to 1.98 Å and 1 Ca at 2.81 Å, where O had 2 Ge at 1.80 Å and 2 Ca at 2.62 to 2.67 Å (of which 1 Ca is now 3.54 Å away), and lies 0.8 Å off the site, and one O atom has moved 1.4 Å towards the defect's site.", "At a charge of +3, DD-RSH-CAM leaves a force of 2.7 eV/Å, net of any in the perfect cell, on an atom, so that state might gain up to some tenths of an eV by relaxing.", "In the study in r²SCAN, the last hole at a charge of +3 is bound hardly more deeply, if at all, than one that traps itself in the perfect crystal, which gains 0.47 eV with its self-interaction avoided. So it may belong or pass to the host, and that charge may not be stable. In our tests on nine oxides of Zn, Cd or main-group metals, DD-RSH-CAM's gap was always wider than the measured one, by 0.7 eV on average. So this gap may be too wide, and levels may lie nearer one edge or both than is given."]}, "run_times": {"this_property": ["Our DFT code, r²SCAN DFPT permittivity and Born charges with their ground state (20 atoms, 45 k-points, further k-points of its own for the field's response): 22 s on 16 vCPUs (AMD EPYC).", "Our DFT code, RPA@r²SCAN dielectric matrix at one q-point with its ground state (20 atoms, 2 k-points, 996 empty bands, 150 eV screening cutoff): 33 s on 16 vCPUs (Intel Xeon).", "Our DFT code, DD-RSH-CAM single point (20 atoms, 30 k-points): 37 s on 16 vCPUs (AMD EPYC).", "Our DFT code, DD-RSH-CAM's screened stand-in single point with band energies (20 atoms, 30 k-points, bands at 1 k-point): 95 s on 16 vCPUs (Intel Xeon).", "Our DFT code, r²SCAN single point (20 atoms, 45 k-points): 20 s on 4 vCPUs (Intel Xeon Platinum 8488C).", "Our DFT code, HSE06 single point with band energies (20 atoms, 30 k-points, bands at 1 k-point): 74 s on 16 vCPUs (Intel Xeon).", "Our DFT code, r²SCAN single point with band energies (20 atoms, 90 k-points, bands at 4 k-points): 11 s on 4 vCPUs (AMD EPYC).", "Our DFT code, r²SCAN DFPT Γ-point phonons, permittivity and Born charges with their ground state (20 atoms, 45 k-points, further k-points of its own for the field's response): 44 s on 16 vCPUs (AMD EPYC).", "pydefect, finite-size charge corrections, 23 runs: 1 to 3 s each on 4 vCPUs, summing to 50 s.", "Its runs, timed or not, include those on the perfect crystal, and the semilocal search for the defect's structures."]}}